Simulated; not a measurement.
{"fragment": "CH2CCH2", "formula": "C3H4", "covered_by": "SiCl*, 9 in the cell, or 8.6 a nm²", "face": "δ-Ni₂Si(100)", "about": "Part of a network of reactions for the thermal atomic layer deposition of Ni2Si on itself. The slab was cut from the crystal at rev-vdW-DF2's lattice (a = 5.016, b = 3.715, c = 7.040 Å), and is 6.9 Å thick, with its lowest 44% of atoms held and Ni outermost. In rev-vdW-DF2 it had the lowest surface energy, by only 1 to 3%, of 57 endings of 9 low-index faces that aren't polar, each in its smallest cell, at chemical potentials midway between those of the film's equilibria with its two neighbouring solids. In rev-vdW-DF2's tests of this slab with Cl, CO and an adatom, a finer k-mesh than the energies' moved an energy of adsorption by up to 0.007 eV (0.5%), a wider cell (where the site was the same) by 0.009 eV (0.7%), and more held layers by 0.07 eV (5.0%), where the percentages are of those energies' mean size. The film is taken to be this form of the crystal, though it may grow in another, or be amorphous.", "method": "Plane-wave PAW DFT in our DFT code. rev-vdW-DF2 made the structures and vibrations, from starts that learned potentials proposed, and r²SCAN+rVV10, optB88-vdW and RPBE are single points on those structures. optB88-vdW is close kin to rev-vdW-DF2, so their agreement shows little. RPBE has no dispersion, so it binds large fragments too weakly, to the slab and to each other. A star marks what is adsorbed. Energies are electronic, with no zero-point energy unless they say so. PET-MAD ran with D3 dispersion. The slab is Ni48Si24, with its lowest 32 atoms held, in a cell of 1.05 nm² by 27.5 Å, with a dipole correction. Its k-mesh is 2×2 shifted for structures and 3×3 for energies, which are extrapolated from a Gaussian smearing of 0.2 eV. Each energy had a search for lower electronic states. rev-vdW-DF2's also tested for a magnet, and the other methods have spin only where it found one. In a bond or a structure the slab's atoms are marked (s) and the layer's (l), and z is from the slab's highest atom under the layer alone. Atoms count as bonded within 1.22 times the sum of their covalent radii plus 0.1 Å, and hollows of different stacking aren't told apart. Wavenumbers are with the slab held still, so by the reduced mass the stretch of a bond to one of its atoms is too low, by up to about half where that atom is much the lighter. The layer is held still too, so the stretch of a heavy atom's bond to one of its light atoms can be several times too low. The layer's copies are spectators, and whatever the equation names is added to them. Every structure has that same count, which stay whole on the slab but are arranged anew, and its energy is taken against the layer alone, as its own search arranged it, which needn't be the lowest way. What is added can squeeze the spectators into the rest of a small cell, which can cost more than on a wide face at this coverage. Only a metal atom that is added, bare or in a complex, may bond to spectators, and not if one of its ligands is their like. Any other bond to one counts as another species, and so as another step. Whether such a layer would form, or last at a process's temperature, isn't tested here.", "the_layer_alone_in_rev-vdW-DF2": {"copies_by_their_bonds": {"Si to 2 Ni": 5, "Si to 3 Ni": 2, "Si to 3 Ni and 1 Si": 1, "Si to 4 Ni and 3 Si": 1}, "contacts_of_bonding_length_between_copies": {"Cl–Si": 1, "Si–Si": 6}}, "known_errors": ["Against 9 binding energies of H, O and small molecules on Ru, Rh and Ir, derived from measurements, the mean absolute error was 0.33 eV (29% of the mean size) in rev-vdW-DF2, 0.49 (43%) in r²SCAN+rVV10, 0.33 (29%) in optB88-vdW and 0.29 (25%) in RPBE. In rev-vdW-DF2, all of them were too strong. RPBE's error is mostly that of NH₃ and two alkanes, which it binds too weakly or not at all. In rev-vdW-DF2, 7 differences between them of over 0.2 eV (0.61 on average) were 25% off, and 100% had the right sign. So rev-vdW-DF2 missed our pass mark (0.2 eV and 25%, with differences under 50% off and 85% right in sign). Trends between faces are barely tested. No measured case had a halogen, a precursor or a large ligand, or was on Mo or a compound.", "That check is of clean faces. Among spectators only two values were checked, water's binding among O on Ru and CO's barrier to burning among O on Rh (with 0.44 of a layer, against the measured 0.5), and the mean absolute error was 0.18 eV (20% of the mean size) in rev-vdW-DF2, 0.33 (37%) in r²SCAN+rVV10, 0.18 (21%) in optB88-vdW and 0.27 (30%) in RPBE. These are too few for a pass.", "A lower arrangement may exist. A fragment that is no step's reactant has seldom had such a start.", "Of 161 random states and tops on covered faces, a search twice as long from another seed found one lower by over 0.1 eV for 29 (18%), by 1.12 eV at most, and only a higher one for 25. It found one for 1 of the 2 that had none.", "In 14 random cases with no spin in the narrower cells, VASP's r²SCAN+rVV10 gave the saddles' heights over their two ends within 0.008 eV of this program's on average (1.0% of their mean size), and 0.04 eV at worst."], "search": "The learned potential PET-MAD relaxed 64 starts, and then 32 changes to the lowest. One more had DFT's state on the clean face, held while the spectators settled. Some were set aside, as a spectator broke up (17 starts); it bonded to a spectator (15 starts); a spectator rose out of contact with the slab (3 starts). Another learned potential relaxed the lowest again. DFT relaxed 6 of the proposed structures.", "reaction": "CH2CCH2(g) → CH2CCH2*", "its_energy_eV": {"covered": {"rev-vdW-DF2": -0.23, "r²SCAN+rVV10": -0.24, "optB88-vdW": -0.32, "RPBE": 0.12, "range": "0.44 eV, 193% of their mean size (0.09 eV without RPBE)", "signs": "differ, but only by RPBE's"}, "clean": {"rev-vdW-DF2": -1.75, "r²SCAN+rVV10": -1.97, "optB88-vdW": -1.63, "RPBE": -0.88}}, "rise_from_the_clean_face_eV": {"rev-vdW-DF2": 1.52, "r²SCAN+rVV10": 1.73, "optB88-vdW": 1.31, "RPBE": 1.0, "range": "0.73 eV, 53% of their mean size (0.42 eV without RPBE)", "signs": "agree"}, "in_rev-vdW-DF2": {"bonded": "it lies clear of the slab", "bonded_on_the_clean_face": "C to 1 Ni (×2); C to 2 Ni", "bonds_to_the_slab_Å": "none, and the nearest contact is 5.33 Å", "own_bonds_Å": {"C1–H2": 1.09, "C1–H3": 1.09, "C1–C4": 1.31, "C4–C5": 1.31, "C5–H6": 1.09, "C5–H7": 1.09}, "bader_charge_e": 0.01, "bader_charges_e": {"C1": 0.06, "H2": 0.06, "H3": 0.05, "C4": -0.32, "C5": 0.06, "H6": 0.05, "H7": 0.06}, "work_function_eV": {"the_layer_alone": 5.38, "with_it": 5.37}, "wavenumbers_cm-1": "26 30 49 62 76 102 354 357 819 823 855 977 980 1082 1371 1427 1987 3027 3032 3100 3102", "to_the_nearest_spectators_Å": ["H2–Cl(l) 3.10", "H6–Cl(l) 3.43", "H2–Cl(l) 3.46"], "structure_Å": "C1 0.00 0.00 5.82; H2 0.66 -0.10 4.95; H3 0.41 0.46 6.72; C4 -1.24 -0.41 5.77; C5 -2.48 -0.83 5.71; H6 -3.28 -0.16 5.38; H7 -2.75 -1.85 5.99; Cl(l) 3.23 -0.25 3.21; Cl(l) -3.86 0.43 2.06; Cl(l) 1.03 2.78 3.07"}, "notes": ["CH2CCH2* is bound differently on the clean face (C to 1 Ni (×2); C to 2 Ni), so the two faces' values are of unlike states."], "run_times": ["a search for a fragment's layers with the learned potential PET-MAD (100 atoms): 3,895 s on 16 vCPUs (AMD EPYC).", "anneals by molecular dynamics, and relaxations with a learned potential, and not DFT (90 atoms): 187 s on one shared H100.", "relaxations with a learned potential, and not DFT, 2 runs (90 to 97 atoms): 1 to 3 s each on one shared H100.", "rev-vdW-DF2 relaxation of a slab in our DFT code, 10 runs (90 to 97 atoms): 80 to 575 s each on 16 vCPUs (AMD EPYC, Intel Xeon).", "rev-vdW-DF2 single point on a slab in our DFT code, with a search for lower electronic states, 4 runs (90 to 97 atoms): 25 to 1,056 s each on 16 vCPUs (AMD EPYC, Intel Xeon).", "a search for a fragment's poses with the learned potential PET-MAD (79 atoms): 677 s on 16 vCPUs (Intel Xeon).", "a search for a fragment's poses among spectators with the learned potential PET-MAD (97 atoms): 540 s on 16 vCPUs (AMD EPYC).", "a search for spectators' places around a held fragment with the learned potential PET-MAD (97 atoms): 277 s on 16 vCPUs (AMD EPYC).", "r²SCAN+rVV10 single point on a slab in our DFT code, with a search for lower electronic states, 2 runs (90 to 97 atoms): 151 to 680 s each on 16 vCPUs (AMD EPYC, Intel Xeon).", "optB88-vdW single point on a slab in our DFT code, with a search for lower electronic states, 2 runs (90 to 97 atoms): 48 to 86 s each on 16 vCPUs (AMD EPYC, Intel Xeon).", "RPBE single point on a slab in our DFT code, with a search for lower electronic states, 2 runs (90 to 97 atoms): 149 to 263 s each on 16 vCPUs (Intel Xeon).", "rev-vdW-DF2 force constants of an adsorbate by finite differences in our DFT code, 2 runs (97 atoms): 494 to 636 s each on 16 vCPUs (Intel Xeon)."]}